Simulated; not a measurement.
{"material": "amorphous Fe₆₂B₂₆Ti₁₂", "nominal_atomic_percent": {"B": 26.0, "Fe": 62.0, "Ti": 12.0}, "how_its_cells_were_made": "The learned potential PET-OMat-S 1.0 cooled 4 melts of about 100 atoms (starting temperature 2700 to 3100 K) at 73 to 85 K/ps, with its pressure corrected to DFT's, to 45% of their starting temperature, and then to 300 K in a few ps. VASP, in r²SCAN at one k-point, with collinear spin from a ferromagnetic start, then relaxed each glass's atoms and volume at 0 K. So fast a quench leaves more disorder than a real glass has, and the composition may really crystallise or unmix.", "cell": "Number 3 of 4. One cell's values scatter about the glass's.", "atoms_in_the_cell": {"B": 26, "Fe": 62, "Ti": 12}, "structure": {"method": "A learned potential's quench, relaxed in r²SCAN by VASP.", "cubic_cell_side_angstrom": 10.219, "positions_angstrom": {"B": [[4.29, 2.36, 7.0], [6.62, 0.09, 2.37], [5.05, 3.86, 3.98], [9.09, 0.21, 4.25], [1.86, 10.02, 8.65], [7.0, 6.11, 5.85], [7.85, 6.62, 9.09], [0.19, 10.14, 9.03], [3.96, 1.33, 2.69], [2.39, 3.02, 9.95], [0.97, 6.11, 0.81], [1.73, 3.03, 8.25], [6.59, 7.57, 6.74], [4.54, 1.11, 9.9], [9.32, 1.92, 4.33], [9.92, 5.12, 7.0], [5.22, 4.44, 10.02], [4.41, 5.86, 9.33], [5.41, 8.65, 10.09], [0.08, 1.69, 1.68], [7.52, 3.22, 1.98], [2.42, 8.39, 8.2], [7.68, 4.76, 2.69], [3.87, 5.79, 7.54], [2.19, 6.87, 1.78], [2.0, 4.22, 4.78]], "Fe": [[5.59, 9.39, 6.26], [9.1, 7.2, 0.41], [9.34, 8.47, 4.82], [8.91, 5.03, 8.8], [8.57, 5.76, 4.35], [8.25, 9.04, 2.74], [4.04, 4.37, 5.82], [6.14, 5.61, 4.09], [6.1, 6.67, 0.13], [9.05, 2.87, 0.31], [2.66, 7.19, 6.52], [4.97, 6.66, 5.96], [5.81, 2.04, 2.75], [3.86, 7.46, 0.63], [0.51, 10.02, 2.87], [3.56, 9.5, 9.61], [7.61, 3.02, 8.39], [3.55, 4.07, 8.58], [0.84, 1.18, 7.46], [8.52, 0.77, 8.64], [9.07, 8.61, 8.86], [1.16, 2.3, 3.54], [1.23, 3.41, 1.4], [3.1, 1.54, 8.59], [10.17, 3.61, 5.34], [2.48, 6.48, 9.09], [2.69, 0.55, 4.11], [9.41, 5.13, 1.4], [8.34, 1.32, 2.52], [8.76, 1.59, 6.32], [6.88, 8.24, 8.59], [5.81, 0.11, 8.61], [0.7, 1.8, 9.74], [7.58, 6.74, 2.21], [7.02, 7.93, 4.69], [0.93, 4.56, 9.55], [4.87, 10.19, 1.28], [2.36, 2.52, 6.11], [5.02, 10.07, 3.78], [9.43, 3.45, 2.93], [8.08, 4.39, 6.39], [7.08, 0.46, 4.59], [5.38, 2.63, 8.77], [7.26, 9.25, 0.6], [9.95, 3.17, 7.82], [4.56, 7.79, 8.16], [1.84, 4.82, 7.0], [4.69, 1.96, 4.93], [2.8, 8.75, 2.42], [1.61, 8.57, 4.66], [3.93, 8.31, 4.67], [4.17, 2.68, 0.85], [8.6, 6.9, 6.93], [7.92, 9.45, 6.64], [6.31, 1.67, 6.73], [7.31, 4.69, 0.31], [0.62, 0.64, 5.25], [9.52, 0.01, 0.7], [3.28, 3.27, 3.23], [1.15, 5.11, 3.04], [5.62, 4.43, 2.04], [0.44, 6.72, 8.17]], "Ti": [[0.47, 8.92, 6.99], [6.8, 1.65, 0.42], [7.26, 3.16, 4.42], [3.46, 5.95, 3.75], [6.2, 5.34, 7.94], [0.15, 7.45, 2.64], [2.31, 0.97, 1.13], [1.26, 8.44, 0.1], [5.49, 7.92, 2.43], [3.19, 4.98, 0.94], [0.68, 6.32, 5.3], [3.22, 10.05, 6.66]]}}, "density": {"method": "The volume that VASP's r²SCAN gave after the learned potential's quench.", "known_error": "Against 31 measured amorphous metals it was 3% high on average, and its root-mean-square error in a change was 9%.", "g_per_cm3": 6.72}}